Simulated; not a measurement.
{"formula": "TaPt", "space_group": "P4/mmm", "property": "relaxed structure and formation energy", "method": {"name": "r²SCAN", "program": "dft", "known_error": "On alloys and other crystals with few anions or none in our tests, it missed measured formation enthalpies by 0.05 eV per atom and volumes by 1.5% on average. Its competing phases and elements may have used one too. Put on one zero, their energies agreed within 0.13 meV per atom in nine of ten, but about one magnetic run in fifty ended in another state."}, "notes": ["A learned potential took the relaxation's first steps, and DFT finished it. No distortion of lower symmetry was looked for, except any that an order of spins or orbitals brings, so the crystal may be unstable against one.", "The values with spin–orbit coupling rest on a further run, with no atom moved. All the others leave it out.", "The hull is built from a list of measured and predicted phases of these elements, in the same method. Most of those were relaxed by a learned potential and then loosely by DFT, which in a few left the potential's cell as it was.", "In our tests the cohesive energies of 22 transition metals missed by 0.4 eV per atom on average, and a compound carries its elements' errors in proportion.", "The states at the Fermi level are averaged over about 0.1 eV.", "The formation energy is relative to bcc Ta and fcc Pt."], "structure": {"cell": {"a": 2.803, "c": 4.104}, "sites": [["Ta", "1a", 0, 0, 0], ["Pt", "1d", 0.5, 0.5, 0.5]], "relaxed_in": "r²SCAN", "before_relaxation": {"source": "a calculated one, made by putting other elements into a structure from the Materials Project or the Crystallography Open Database and relaxing it with the learned potential PET-OMat", "space_group": "P4/mmm", "cell": {"a": 2.824, "c": 4.118}, "sites": [["Ta", "1a", 0, 0, 0], ["Pt", "1d", 0.5, 0.5, 0.5]]}}, "values": {"formation_energy_eV_per_atom": -0.69, "energy_above_hull_meV_per_atom": 0, "cohesive_energy_eV_per_atom": 7.51, "band_gap_eV": 0.0, "states_at_fermi_level_per_eV_per_atom": 0.5, "unenhanced_sommerfeld_coefficient_mJ_per_K2_per_mol_of_atoms": 1.18, "density_g_per_cm3": 19.36, "volume_Å3_per_atom": 16.13, "magnetic_order": "none", "formation_energy_with_spin_orbit_eV_per_atom": -0.688, "band_gap_with_spin_orbit_eV": 0.0, "states_at_fermi_level_with_spin_orbit_per_eV_per_atom": 0.49, "dimensions_of_bonding": 3, "is_polar": false, "nearest_neighbours_Å": {"Pt–Pt": 2.8, "Ta–Ta": 2.8}, "neighbours": {"Ta": "4 Ta at 2.80 Å and 8 Pt at 2.85 Å [cuboctahedron]", "Pt": "4 Pt at 2.80 Å and 8 Ta at 2.85 Å [cuboctahedron]"}, "lowest_mixture_of_other_formulas": [{"formula": "Ta2Pt", "space_group": "P4_2/mnm", "share_of_atoms": 0.5, "formation_energy_eV_per_atom": -0.532, "structure_is_by_analogy": true}, {"formula": "TaPt2", "space_group": "Cmcm", "share_of_atoms": 0.5, "formation_energy_eV_per_atom": -0.817, "structure_is_from": "the Materials Project"}], "energy_above_that_mixture_meV_per_atom": -16}, "measured": ["Measured on PtTa (phase not stated): band gap 0 eV (a metal, no gap)."], "notes_on_the_results": {"notes": ["Only estimates put some other structures of this formula higher, so one may still be lower. They rest partly on a stored DFT result in the DFT code's r²SCAN+rVV10, shifted by a fit to the scale of the DFT code's r²SCAN, and partly on a structure that a learned potential relaxed, and DFT didn't. The nearest are in space groups Pmma and P4/nmm, and are estimated to lie about 10 and 30 meV per atom higher.", "The relaxed crystal is itself among the listed phases, one built by analogy with a form of VPt.", "No lower state came from starting with parallel spins."]}, "run_times": {"relaxation_and_ground_state": ["The learned potential PET-MAD, first guess at the structure, which DFT may not use (2 atoms): 17 s on 4 vCPUs (AMD EPYC).", "r²SCAN single point, 4 runs (2 atoms): from 6 s (256 k-points, spin-polarised) to 11 s (1,620 k-points, spin-polarised, light settings) on 4 vCPUs (AMD EPYC), summing to 36 s.", "r²SCAN relaxation, 2 runs (2 atoms): 11 s (2,700 k-points, 4 steps) and 12 s (6,358 k-points, 3 steps) on 4 vCPUs (AMD EPYC).", "r²SCAN single point with band energies (2 atoms, 1,372 k-points, bands at 558 k-points): 10 s on 4 vCPUs (AMD EPYC).", "r²SCAN single point with density of states (2 atoms, 4,000 k-points): 13 s on 4 vCPUs (AMD EPYC).", "r²SCAN+SOC single point with density of states (2 atoms, 4,000 k-points): 8 s on 16 vCPUs (AMD EPYC).", "Together these used 8.7 vCPU-minutes."]}}